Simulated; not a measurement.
{"formula": "Nb2VCo3", "space_group": "P6_3/mmc", "property": "orbital make-up of the electronic states", "method": {"name": "r²SCAN, with Löwdin's projections of the states", "program": "our DFT code", "known_error": "In our tests on 61 crystals, our DFT code and VASP agreed within 0.05 eV on a centre and 1 point on a share nine times in ten, but another choice of orbitals often changes a share by 10 to 60% of itself, and typically moves a centre by 0.1 eV, or by 0.3 for an early metal's d and 0.7 for a metal's p."}, "notes": ["Our DFT code projects the states on free atoms' orbitals, made orthogonal by Löwdin's method, and our own script averages over energy, so counts and shares are approximate.", "A shell's centre is the mean energy of the middle 80% of its filled states, over all its element's atoms, and its marks are the means around their 10% and 90% points. Its count includes its share of the bonds, so a formally empty shell has one too.", "Energies are from the Fermi level, and states are counted down to −12 eV, or −17 for Nb 4d and V 3d. A shell may have gaps between its marks, so its centre is a mean and needn't be a level. Weight in a distant band can pull a mark far out, and the centre too.", "Densities of states are of both spins, and are converged to about 5%, except beside narrow peaks and in dips. Those at the Fermi level are averaged over about 0.1 eV, so beside a steep edge they take in its tail.", "The rest of the states lies in shells that aren't named, such as most elements' outer s, or in no orbital, as between the atoms. Most metals' empty p shells aren't projected on, so their neighbours' counts and shares take in part of that weight.", "The remaining notes are on the crystal's structure and ground state.", "r²SCAN puts the magnetic metals Cr, Fe and Co too low in energy beside many of their compounds, so one that has been made can seem unstable, most of all where that element is among its competing phases.", "r²SCAN can give a metal moments that are too large, or that the real one lacks, and can choose the wrong order."], "caution": "The crystal's structure or ground state is in some doubt; see the notes after the results.", "values": {"filled_shells": {"Nb 4d": {"electrons_per_atom": 4.3, "centre_eV": -2.3, "lower_mark_eV": -4.5, "upper_mark_eV": -0.4}, "V 3d": {"electrons_per_atom": 4.0, "centre_eV": -2.09, "lower_mark_eV": -4.2, "upper_mark_eV": -0.4}, "Co 3d": {"electrons_per_atom": 7.8, "centre_eV": -2.41, "lower_mark_eV": -4.0, "upper_mark_eV": -0.7}}, "states_at_the_fermi_level_per_eV_per_atom": 0.94, "mean_states_per_eV_per_atom_in_ranges_from_the_fermi_level": {"−1.5 to 0 eV": 1.22, "−0.3 to 0 eV": 1.05, "0 to 0.3 eV": 0.83, "0 to 1.5 eV": 1.05}, "shares_at_the_fermi_level_percent": {"Co 3d": 42, "Nb 4d": 35, "V 3d": 13, "the rest": 9}, "states_at_the_fermi_level_per_eV_per_atom_of_its_element": {"Nb 4d": 1.0, "V 3d": 0.74, "Co 3d": 0.79}}, "structure": {"cell": {"a": 4.898, "c": 7.65}, "sites": [["Nb", "4f", "1/3", "2/3", 0.0634], ["V", "2a", 0, 0, 0], ["Co", "6h", 0.8283, 0.6566, 0.25]], "relaxed_in": "r²SCAN", "starting_structure": "a calculated one from the Open Quantum Materials Database"}, "ground_state": {"method": "r²SCAN", "program": "our DFT code", "energy_above_hull_meV_per_atom": 15, "magnetic_order": "ferrimagnetic"}, "notes_on_the_results": {"notes": ["Within 1.5 eV of the Fermi level the density of states, per eV and atom and averaged over about 0.1 eV, is highest (1.38) at the lower end of that range. Within 1.5 eV of the Fermi level it is lowest (0.81) at +0.20 eV.", "The remaining notes are on the crystal's structure and ground state.", "In its magnetic order, a distortion strains the crystal by up to 1.6%, which is averaged out in the structure that is given."]}, "run_times": {"this_property": ["Our DFT code, r²SCAN single point with density of states (12 atoms, 405 k-points, 2,304-point k-mesh for the density of states, spin-polarised): 65 s on 16 vCPUs (AMD EPYC)."]}}